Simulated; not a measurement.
{"formula": "BaYAgTe2S", "space_group": "Cmcm", "property": "Bader charges", "method": {"name": "r²SCAN+rVV10, with Bader's analysis of the density", "program": "our DFT code", "known_error": "In our tests on over 100 crystals, our DFT code's and VASP's mean charges of an element differed by 0.01 e in the median, and by about 0.3 e at most, in perchlorates, where our DFT code's match a calculation with all the electrons."}, "notes": ["A Bader charge is not an oxidation state: in a salt it's usually smaller, and in an alloy it also counts how the atoms share the space.", "Our own script averages the atoms' charges, and gives any maximum of the density on a bond between two like atoms of a non-metal or metalloid to those atoms.", "The values leave out spin–orbit coupling.", "The remaining notes are on the crystal's structure and ground state.", "r²SCAN+rVV10 puts Cu's and Ag's filled d levels too high, so such a compound's gap is typically 0.6 to 1.1 eV too narrow, and can close.", "With spin–orbit coupling a gap in r²SCAN+rVV10 is usually too narrow, so it needn't be nearer the real one than the gap without."], "structure": {"cell": {"a": 4.404, "b": 14.74, "c": 10.723}, "sites": [["Ag", "4c", 0, 0.4791, 0.25], ["Ba", "4c", 0, 0.7298, 0.25], ["Y", "4a", 0, 0, 0], ["Te", "8f", 0, 0.3577, 0.0528], ["S", "4c", 0, 0.0692, 0.25]], "relaxed_in": "r²SCAN+rVV10", "starting_structure": "a calculated one from the Open Quantum Materials Database"}, "values": {"mean_charges_e": {"Ag": 0.12, "Ba": 1.43, "Y": 1.92, "Te": -1.13, "S": -1.22}, "mean_basin_volumes_Å3": {"Ag": 20.8, "Ba": 27.2, "Y": 15.8, "Te": 41.2, "S": 27.8}}, "ground_state": {"method": "r²SCAN+rVV10", "program": "our DFT code", "energy_above_hull_meV_per_atom": 37, "magnetic_order": "none"}, "run_times": {"this_property": ["Our DFT code, r²SCAN+rVV10 single point with Bader charges (12 atoms, 120 k-points): 34 s on 4 vCPUs (AMD EPYC)."]}}